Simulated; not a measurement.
{"formula": "LaFeNiP2", "space_group": "I-4m2", "property": "relaxed structure and formation energy", "method": {"name": "r²SCAN", "program": "dft", "known_error": "On magnetic metals in our tests, it missed measured formation enthalpies by 0.08 eV per atom and volumes by 2% on average. Its competing phases and elements may have used any of our builds. Put on one zero, their energies agreed within 0.13 meV per atom in nine of ten, but about one magnetic run in fifty ended in another state."}, "notes": ["A learned potential took the relaxation's first steps, and DFT finished it. No distortion of lower symmetry was looked for, except any that an order of spins or orbitals brings, so the crystal may be unstable against one.", "The hull is built from a list of measured and predicted phases of these elements, in the same method. Most of those were relaxed by a learned potential and then loosely by DFT, which in a few left the potential's cell as it was.", "In our tests the cohesive energies of 22 transition metals missed by 0.4 eV per atom on average, and a compound carries its elements' errors in proportion.", "The states at the Fermi level are averaged over about 0.1 eV.", "Our list of phases has no other structure of this formula, so none was compared.", "r²SCAN puts the magnetic metals Cr, Fe and Co too low in energy beside many of their compounds, so one that has been made can seem unstable, most of all where that element is among its competing phases. In our tests, the formation energies of CoSb, Co₂P, Zr₂Co, HfCo₂, FeGe, FeSi and Cr₃Si lay about 0.1 to 0.2 eV per atom above measured ones, but those of Pt's alloys with Cr or Fe (CrPt₃, FePt, FePt₃ and Fe₃Pt) lay about as far below.", "r²SCAN can give a metal moments that are too large, or that the real one lacks, and can choose the wrong order."], "structure": {"cell": {"a": 3.853, "c": 11.108}, "sites": [["La", "2a", 0, 0, 0], ["Fe", "2c", 0, 0.5, 0.25], ["Ni", "2d", 0, 0.5, 0.75], ["P", "4e", 0, 0, 0.3546]], "relaxed_in": "r²SCAN", "before_relaxation": {"source": "a calculated one from the Alexandria database", "space_group": "I-4m2", "cell": {"a": 3.813, "c": 11.121}, "sites": [["La", "2a", 0, 0, 0], ["Fe", "2c", 0, 0.5, 0.25], ["Ni", "2d", 0, 0.5, 0.75], ["P", "4e", 0, 0, 0.3555]]}}, "values": {"formation_energy_eV_per_atom": -1.013, "energy_above_hull_meV_per_atom": 0, "cohesive_energy_eV_per_atom": 5.02, "band_gap_eV": 0.0, "states_at_fermi_level_per_eV_per_atom": 0.57, "unenhanced_sommerfeld_coefficient_mJ_per_K2_per_mol_of_atoms": 1.35, "density_g_per_cm3": 6.35, "volume_Å3_per_atom": 16.49, "magnetic_order": "antiferromagnetic", "kind_of_order_is_decided_in_this_method": true, "net_moment_μB_per_formula_unit": 0.0, "dimensions_of_bonding": 3, "is_polar": false, "nearest_neighbours_Å": {"Fe–P": 2.25, "Ni–P": 2.25, "La–P": 3.17}, "neighbours": {"La": "8 P at 3.17 Å, 4 Fe at 3.38 Å, 4 Ni at 3.38 Å and 4 La at 3.85 Å [LaP₈ cube; 2 more P at 3.94 Å]", "Fe": "4 P at 2.25 Å, 4 Ni at 2.72 Å and 4 La at 3.38 Å [FeP₄ tetrahedron, angles 105 to 118°]", "Ni": "4 P at 2.25 Å, 4 Fe at 2.72 Å and 4 La at 3.38 Å [NiP₄ tetrahedron, angles 105 to 118°]", "P": "2 Fe at 2.25 Å, 2 Ni at 2.25 Å and 4 La at 3.17 Å"}, "shortest_distances_of_other_pairs_Å": {"Fe–Fe": 3.85, "Ni–Ni": 3.85}, "lowest_mixture_of_other_formulas": [{"formula": "LaNi5P3", "space_group": "Cmcm", "share_of_atoms": 0.36, "formation_energy_eV_per_atom": -0.864, "structure_is_from": "the Materials Project"}, {"formula": "LaP", "space_group": "Fm-3m", "share_of_atoms": 0.32, "formation_energy_eV_per_atom": -1.823, "structure_is_from": "the Materials Project"}, {"formula": "FeP", "space_group": "Pnma", "share_of_atoms": 0.16, "formation_energy_eV_per_atom": -0.45, "structure_is_from": "the Materials Project"}, {"formula": "Fe3P", "space_group": "I-4", "share_of_atoms": 0.16, "formation_energy_eV_per_atom": -0.264, "structure_is_from": "the Materials Project"}], "energy_above_that_mixture_meV_per_atom": -4}, "notes_on_the_results": {"notes": ["Through its 8 P, La shares faces with 4 La, edges with 4 La, 4 Fe and 4 Ni, and corners with 8 Fe and 8 Ni. Through its 4 P, Fe shares edges with 4 La and 4 Ni, and corners with 8 La and 4 Fe (Fe–P–Fe 118°). Through its 4 P, Ni shares edges with 4 La and 4 Fe, and corners with 8 La and 4 Ni (Ni–P–Ni 118°).", "The formation energy is relative to double hcp La, ferromagnetic bcc Fe, ferromagnetic fcc Ni and black P (measured enthalpies usually start from red P or else from white P, which lies higher)."]}, "run_times": {"relaxation_and_ground_state": ["The learned potential PET-OMat, first guess at the structure, which DFT may not use (5 atoms): 9 s on 4 vCPUs (AMD EPYC).", "r²SCAN single point, 10 runs: from 8 s (5 atoms, 147 k-points, spin-polarised) to 34 s (10 atoms, 256 k-points, spin-polarised, light settings) on 4 vCPUs (AMD EPYC), summing to 3.2 min.", "r²SCAN single point, 3 runs (10 atoms, spin-polarised): from 17 s (640 k-points) to 19 s (288 k-points, light settings) on 16 vCPUs (AMD EPYC), summing to 54 s.", "r²SCAN relaxation (5 atoms, 512 k-points, spin-polarised, 6 steps): 34 s on 4 vCPUs (AMD EPYC).", "r²SCAN relaxation (10 atoms, 256 k-points, spin-polarised, 5 steps): 19 s on 16 vCPUs (AMD EPYC).", "r²SCAN single point with band energies (10 atoms, 640 k-points, bands at 207 k-points, spin-polarised): 29 s on 16 vCPUs (AMD EPYC).", "Together these used 43 vCPU-minutes."]}}